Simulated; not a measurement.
{"formula": "SrFePuO5", "space_group": "C2/c", "property": "band gap", "method": {"name": "HSE06, without phonons or spin–orbit coupling", "program": "dft", "known_error": "We have no test on such magnets, and in our tests on four magnetic dioxides of actinides HSE06 missed the measured gap by 0.3 eV on average."}, "notes": ["Whether the gap is direct is judged in the zone of the magnetic cell, which is twice as large as the crystal's primitive cell and folds its bands.", "Excitations within a partly filled d shell can absorb light far below this gap.", "Spin–orbit coupling, which is left out, splits a partly filled f shell, and may change this gap markedly.", "The remaining notes are on the crystal's structure and ground state.", "A partly filled 5f shell has several states in r²SCAN, and a calculation can end in one that is up to 0.1 eV per atom above the lowest, with another gap and another ranking of the magnetic orders.", "r²SCAN puts the filled 5f levels of plutonium too high and the empty ones too low, so the real gap may be much wider than r²SCAN's, as it was by 1.5 to 2 eV in our tests of three dioxides.", "r²SCAN+U can choose the wrong magnetic order, or give one to a crystal that really has none."], "caution": "The crystal's structure or ground state is in some doubt; see the notes after the results.", "structure": {"cell": {"a": 7.111, "b": 9.647, "c": 7.774, "beta": 113.43}, "sites": [["Sr", "4e", 0, 0.3354, 0.25], ["Fe", "4e", 0, 0.6846, 0.25], ["Pu", "4a", 0, 0, 0], ["O", "4e", 0, 0.0813, 0.25], ["O", "8f", 0.1066, 0.2044, 0.6108], ["O", "8f", 0.1865, 0.4422, 0.9134]], "relaxed_in": "r²SCAN+U (U = 2.5 eV on Fe)", "starting_structure": "a calculated one from the Alexandria database"}, "values": {"band_gap_eV": 2.67, "gap_type": "direct", "least_direct_gap_eV": 2.67, "band_gap_with_spin_orbit_eV": null, "sizes_of_the_largest_moments_within_atomic_spheres_μB": {"Fe": 3.79, "Pu": 2.84, "O": 0.17}}, "ground_state": {"method": "r²SCAN+U", "program": "dft", "energy_above_hull_meV_per_atom": 74, "band_gap_eV": 1.17, "band_gap_with_spin_orbit_eV": 1.16, "magnetic_order": "antiferromagnetic"}, "notes_on_the_results": {"notes": ["HSE06 with spin–orbit coupling isn't set up here for magnets. The change that the coupling makes in r²SCAN+U would leave a gap of 2.66 eV, but what it does to this partly filled shell there needn't hold in HSE06.", "The remaining notes are on the crystal's structure and ground state.", "The ground state's moments on plutonium are the spins alone, without the orbital moments that spin–orbit coupling brings. The real moments on plutonium, and their order, may be quite different, or they may vanish."]}, "run_times": {"this_property": ["HSE06 single point with band energies (32 atoms, 20 k-points, bands at 6 k-points, spin-polarised): 86 min on 16 vCPUs (Intel Xeon).", "HSE06 single point with band energies (32 atoms, 20 k-points, bands at 6 k-points, spin-polarised): 91 min on 32 vCPUs (Intel Xeon).", "PBEsol+U single point, 2 runs (32 atoms, 6 k-points, spin-polarised): 22 s to 4.0 min each on 4 vCPUs (Intel Xeon).", "PBEsol+U search for the lowest filling of the orbitals (32 atoms, 6 k-points, spin-polarised, light settings): 5.5 min on 4 vCPUs (Intel Xeon).", "HSE06 single point with band energies, with its SCF unconverged (32 atoms, 20 k-points, bands at 6 k-points, spin-polarised): 5.0 min on 32 vCPUs (Intel Xeon).", "Together these used 75 vCPU-hours."]}}